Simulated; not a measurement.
{"formula": "Sc2ZrNi4Ge2Si2", "space_group": "Immm", "property": "relaxed structure and formation energy", "method": {"name": "r²SCAN", "program": "dft", "known_error": "On alloys and other crystals with few anions or none in our tests, it missed measured formation enthalpies by 0.05 eV per atom and volumes by 1.5% on average. Its competing phases and elements may have used any of our builds. Put on one zero, their energies agreed within 0.13 meV per atom in nine of ten, but about one magnetic run in fifty ended in another state."}, "notes": ["A learned potential took the relaxation's first steps, and DFT finished it. No distortion of lower symmetry was looked for, except any that an order of spins or orbitals brings, so the crystal may be unstable against one.", "The hull is built from a list of measured and predicted phases of these elements, in the same method. Most of those were relaxed by a learned potential and then loosely by DFT, which in a few left the potential's cell as it was.", "In our tests the cohesive energies of 22 transition metals missed by 0.4 eV per atom on average, and a compound carries its elements' errors in proportion.", "The states at the Fermi level are averaged over about 0.1 eV.", "Our list of phases has no other structure of this formula, so none was compared."], "structure": {"cell": {"a": 3.88, "b": 6.478, "c": 12.713}, "sites": [["Sc", "4i", 0, 0, 0.3742], ["Zr", "2b", 0, 0.5, 0.5], ["Ni", "8l", 0, 0.1965, 0.1725], ["Ge", "4j", 0.5, 0, 0.219], ["Si", "4g", 0, 0.3078, 0]], "relaxed_in": "r²SCAN", "before_relaxation": {"source": "a calculated one from the Open Quantum Materials Database", "space_group": "Immm", "cell": {"a": 3.902, "b": 6.508, "c": 12.813}, "sites": [["Sc", "4i", 0, 0, 0.3748], ["Zr", "2b", 0, 0.5, 0.5], ["Ni", "8l", 0, 0.1968, 0.1718], ["Ge", "4j", 0.5, 0, 0.2188], ["Si", "4g", 0, 0.3081, 0]]}}, "values": {"formation_energy_eV_per_atom": -0.787, "energy_above_hull_meV_per_atom": 70, "cohesive_energy_eV_per_atom": 5.28, "band_gap_eV": 0.0, "states_at_fermi_level_per_eV_per_atom": 0.65, "unenhanced_sommerfeld_coefficient_mJ_per_K2_per_mol_of_atoms": 1.54, "density_g_per_cm3": 6.42, "volume_Å3_per_atom": 14.52, "magnetic_order": "none", "dimensions_of_bonding": 3, "is_polar": false, "nearest_neighbours_Å": {"Ni–Si": 2.31, "Ni–Ge": 2.39, "Sc–Ge": 2.77, "Zr–Si": 2.78}, "neighbours": {"Sc": "2 Ge at 2.77 Å, 4 Si at 2.81 Å, 6 Ni (4 at 2.83 and 2 at 2.86 Å), 1 Sc at 3.20 Å and 2 Zr at 3.61 Å [2 more Ge at 3.45 Å]", "Zr": "4 Si at 2.78 Å, 2 Ge at 2.78 Å, 8 Ni at 3.19 Å and 4 Sc at 3.61 Å", "Ni": "1 Si at 2.31 Å, 3 Ge (2 at 2.39 and 1 at 2.40 Å), 3 Ni (1 at 2.55 and 2 at 2.85 Å), 3 Sc (2 at 2.83 and 1 at 2.86 Å) and 2 Zr at 3.19 Å", "Ge": "6 Ni (4 at 2.39 and 2 at 2.40 Å), 2 Sc at 2.77 Å and 1 Zr at 2.78 Å", "Si": "2 Ni at 2.31 Å, 1 Si at 2.49 Å, 2 Zr at 2.78 Å and 4 Sc at 2.81 Å"}, "shortest_distances_of_other_pairs_Å": {"Ge–Si": 3.78, "Ge–Ge": 3.86, "Zr–Zr": 3.88}, "lowest_mixture_of_other_formulas": [{"formula": "Sc3Ni4Ge2Si2", "space_group": "Immm", "share_of_atoms": 0.667, "formation_energy_eV_per_atom": -0.853, "structure_is_from": "OQMD"}, {"formula": "Zr3Ni4Ge2Si2", "space_group": "Immm", "share_of_atoms": 0.333, "formation_energy_eV_per_atom": -0.864, "structure_is_from": "OQMD"}], "energy_above_that_mixture_meV_per_atom": 70}, "notes_on_the_results": {"notes": ["The formation energy is relative to hcp Sc (ferromagnetic in r²SCAN, unlike the real metal; the moments lower that metal by about 40 meV per Sc atom), ω-Zr (lower in r²SCAN than its usual form), ferromagnetic fcc Ni, diamond Ge and diamond Si.", "No lower state came from starting with parallel or opposed spins."]}, "run_times": {"relaxation_and_ground_state": ["The learned potential PET-OMat, first guess at the structure, which DFT may not use (11 atoms): 9 s on 4 vCPUs (AMD EPYC).", "r²SCAN single point, 7 runs (11 atoms): from 14 s (192 k-points, light settings) to 86 s (192 k-points, spin-polarised, light settings) on 4 vCPUs (Intel Xeon), summing to 4.1 min.", "r²SCAN single point, 4 runs: from 12 s (11 atoms, 648 k-points) to 38 s (22 atoms, 96 k-points, spin-polarised, light settings) on 16 vCPUs (Intel Xeon), summing to 82 s.", "r²SCAN relaxation (11 atoms, 240 k-points, 6 steps): 12 s on 16 vCPUs (AMD EPYC).", "r²SCAN single point with band energies (11 atoms, 288 k-points, bands at 233 k-points): 13 s on 16 vCPUs (Intel Xeon).", "Together these used 46 vCPU-minutes."]}}